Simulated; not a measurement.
{"formula": "Sc3CoCu2", "space_group": "P4/mmm", "property": "relaxed structure and formation energy", "method": {"name": "r²SCAN", "program": "dft", "known_error": "On magnetic metals in our tests, it missed measured formation enthalpies by 0.08 eV per atom and volumes by 2% on average. Its competing phases and elements may have used any of our builds. Put on one zero, their energies agreed within 0.13 meV per atom in nine of ten, but about one magnetic run in fifty ended in another state."}, "notes": ["A learned potential took the relaxation's first steps, and DFT finished it. No distortion of lower symmetry was looked for, except any that an order of spins or orbitals brings, so the crystal may be unstable against one.", "The hull is built from a list of measured and predicted phases of these elements, in the same method. Most of those were relaxed by a learned potential and then loosely by DFT, which in a few left the potential's cell as it was.", "In our tests the cohesive energies of 22 transition metals missed by 0.4 eV per atom on average, and a compound carries its elements' errors in proportion.", "The states at the Fermi level are averaged over about 0.1 eV.", "A label such as Sc1 counts that element's sites, in the structure's order.", "The formation energy is relative to hcp Sc (ferromagnetic in r²SCAN, unlike the real metal; the moments lower that metal by about 40 meV per Sc atom), ferromagnetic fcc Co (lower in r²SCAN than its usual form) and fcc Cu.", "Our list of phases has no other structure of this formula, so none was compared.", "r²SCAN puts the magnetic metals Cr, Fe and Co too low in energy beside many of their compounds, so one that has been made can seem unstable, most of all where that element is among its competing phases. In our tests, the formation energies of CoSb, Co₂P, Zr₂Co, HfCo₂, FeGe, FeSi and Cr₃Si lay about 0.1 to 0.2 eV per atom above measured ones, but those of Pt's alloys with Cr or Fe (CrPt₃, FePt, FePt₃ and Fe₃Pt) lay about as far below.", "r²SCAN can give a metal moments that are too large, or that the real one lacks, and can choose the wrong order."], "values": {"formation_energy_eV_per_atom": -0.286, "energy_above_hull_meV_per_atom": 0, "cohesive_energy_eV_per_atom": 4.39, "band_gap_eV": 0.0, "states_at_fermi_level_per_eV_per_atom": 0.61, "unenhanced_sommerfeld_coefficient_mJ_per_K2_per_mol_of_atoms": 1.44, "density_g_per_cm3": 5.38, "volume_Å3_per_atom": 16.51, "magnetic_order": "antiferromagnetic", "kind_of_order_is_decided_in_this_method": true, "net_moment_μB_per_formula_unit": 0.0, "dimensions_of_bonding": 3, "is_polar": false, "nearest_neighbours_Å": {"Sc–Co": 2.73, "Sc–Cu": 2.8}, "neighbours": {"Sc1": "8 Cu at 2.81 Å and 6 Sc (4 at 3.20 and 2 at 3.30 Å)", "Sc2": "4 Co at 2.73 Å, 4 Cu at 2.80 Å and 6 Sc (1 at 3.05, 4 at 3.20 and 1 at 3.30 Å)", "Co": "8 Sc at 2.73 Å, 2 Cu at 3.17 Å and 4 Co at 3.20 Å", "Cu": "8 Sc (4 at 2.80 and 4 at 2.81 Å), 1 Co at 3.17 Å and 4 Cu at 3.20 Å"}, "lowest_mixture_of_other_formulas": [{"formula": "Sc5CoCu4", "space_group": "P4/mmm", "share_of_atoms": 0.556, "formation_energy_eV_per_atom": -0.278, "structure_is_from": "OQMD"}, {"formula": "Sc2CoCu", "space_group": "P4/mmm", "share_of_atoms": 0.444, "formation_energy_eV_per_atom": -0.294, "structure_is_from": "Alexandria"}], "energy_above_that_mixture_meV_per_atom": -1}, "structure": {"cell": {"a": 3.203, "c": 9.654}, "sites": [["Sc", "1a", 0, 0, 0], ["Sc", "2g", 0, 0, 0.3419], ["Co", "1d", 0.5, 0.5, 0.5], ["Cu", "2h", 0.5, 0.5, 0.1714]], "relaxed_in": "r²SCAN", "before_relaxation": {"source": "a calculated one from the Open Quantum Materials Database", "space_group": "P4/mmm", "cell": {"a": 3.196, "c": 9.678}, "sites": [["Sc", "1a", 0, 0, 0], ["Sc", "2g", 0, 0, 0.3427], ["Co", "1d", 0.5, 0.5, 0.5], ["Cu", "2h", 0.5, 0.5, 0.1713]]}}, "notes_on_the_results": {"notes": ["The relaxed crystal is itself among the listed phases, one from OQMD."]}, "run_times": {"relaxation_and_ground_state": ["The learned potential PET-OMat, first guess at the structure, which DFT may not use (6 atoms): 9 s on 4 vCPUs (AMD EPYC).", "r²SCAN single point, 12 runs: from 7 s (6 atoms, 324 k-points, light settings) to 28 s (12 atoms, 192 k-points, spin-polarised, light settings) on 4 vCPUs (AMD EPYC), summing to 3.5 min.", "r²SCAN single point, 2 runs (spin-polarised): 16 s (12 atoms, 484 k-points) and 28 s (24 atoms, 96 k-points, light settings) on 16 vCPUs (AMD EPYC).", "r²SCAN relaxation, 3 runs (spin-polarised): from 9 s (6 atoms, 392 k-points, 5 steps) to 17 s (12 atoms, 196 k-points, 5 steps) on 16 vCPUs (AMD EPYC), summing to 43 s.", "r²SCAN single point with band energies (12 atoms, 484 k-points, bands at 126 k-points, spin-polarised): 30 s on 16 vCPUs (AMD EPYC).", "Together these used 46 vCPU-minutes."]}}